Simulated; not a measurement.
{"formula": "LaMg3Ir", "space_group": "P2_1/m", "property": "optical response and colour of a metal", "method": {"name": "r²SCAN", "program": "dft", "known_error": "In our tests on 21 metals, its reflectance near 633 nm missed the measured one by 4 percentage points in the median, but by 19 to 28 in copper, TiN and AuAl₂, and in an earlier test by 38 in VN."}, "notes": ["The spectrum is that of independent particles, without local fields or spin–orbit coupling. The free electrons' damping isn't calculated, but taken as 0.1 eV. The transitions between bands are smeared by 0.1 eV, and their lifetimes, which would smooth peaks and dips, are left out.", "A reflectance is a flat surface's at normal incidence, and the colour is that of its mirror reflection in daylight. They and ε are means over polarisations. The film is free-standing and has that mean ε, and the sunlight is AM1.5G. The sphere is far smaller than the wavelength, and a value for a range is a mean over photon energy.", "r²SCAN misplaces the f levels of La, so the transitions from or to them are unreliable.", "The lowest plasmon is taken as the first energy at which ε₁ rises through zero with an ε₂ under 2, or under 5 if that zero is sharp. The strongest peak of energy loss can lie far higher. Over 8 eV ε₁ often grazes zero, so the plasmon can be many eV wide, and another zero could have counted. Its energy hasn't been tested against measurement."], "structure": {"cell": {"a": 5.557, "b": 6.012, "c": 7.367, "beta": 108.43}, "sites": [["La", "2e", 0.0988, 0.25, 0.4056], ["Mg", "2e", 0.0316, 0.25, 0.885], ["Mg", "4f", 0.4806, 0.5026, 0.2038], ["Ir", "2e", 0.6744, 0.25, 0.5257]], "relaxed_in": "r²SCAN", "starting_structure": "a calculated one from the Alexandria database"}, "values": {"unscreened_plasma_energy_of_free_electrons_eV": 3.11, "least_unscreened_plasma_energy_over_polarisations_eV": 2.75, "polarisation_of_plasmon_and_onset": "in the direction in which the crystal conducts best", "lowest_plasmon_eV": 10.58, "interband_onset_eV": null, "reflectance_percent": {"450 nm": 57, "550 nm": 59, "633 nm": 62, "650 nm": 62}, "permittivity_at_633_nm": {"ε1": -7.1, "ε2": 19}, "interband_ε2": {"0.5 eV": 73, "0.75 eV": 52, "1 eV": 47, "1.25 eV": 36, "1.5 eV": 25, "2 eV": 18, "3 eV": 10, "5 eV": 5.3}, "plasmonic_quality_−ε1/ε2_at_633_nm": 0.38, "colour_CIELAB": {"L*": 82, "a*": -1, "b*": 3, "C*": 3}, "sunlight_absorbed_by_an_opaque_piece_percent": 36, "daylight_through_a_10_nm_film_percent": 26, "width_of_hyperbolic_range_eV": 0.0, "absorption_of_a_small_sphere_in_water_um2_per_um3": {"400 to 700 nm": 20, "700 to 1350 nm": 4.6}, "mean_interband_ε2_from_800_to_2500_nm": 45}, "ground_state": {"method": "r²SCAN", "program": "dft", "energy_above_hull_meV_per_atom": 38, "magnetic_order": "none"}, "notes_on_the_results": {"notes": ["The free electrons' plasma energy is 3.11 eV (3.7 along c, 2.8 perpendicular to the bc plane and 2.8 along b). The plasmon is given for light polarised in the direction in which the crystal conducts best. With the transitions between bands, the lowest plasmon lies at 10.58 eV, where that polarisation's ε₁ rises through zero and ε₂, with the free electrons' part, is 0.95.", "For light polarised in the direction in which the crystal conducts best, the ε₂ of the transitions between bands is already over 1 at 0.3 eV, the lowest energy that is looked at, so no onset is given. A clear window, in which it stays under 1 just above the plasmon, is looked for only where the plasmon lies under 5 eV.", "At 633 nm, depending on the polarisation, the reflectance runs from 58 to 64%, a contrast of 6 points.", "The absorption of a small sphere of it in water has no strong, clear peak between 0.5 and 5 eV, but rises to 102 μm² per μm³ by 5 eV. The sphere's plasmon needs ε₁ near −3.5 and a small ε₂.", "From 0.56 eV to 1.04 eV, ε₁ is negative for one polarisation and positive for another. But to count as hyperbolic it has to be larger in size than ε₂ in both, and no such range is 0.05 eV wide. Within that stretch it comes nearest at 0.89 eV, where ε is −25 + 50i nearly perpendicular to the ab plane and 6.7 + 50i along b."]}, "run_times": {"this_property": ["r²SCAN single point with independent-particle optics (10 atoms, 240 k-points, 120-point k-mesh for the optics, 159 bands, k·p interpolation between the k-points): 2.0 min on 4 vCPUs (AMD EPYC)."]}}